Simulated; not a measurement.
{"formula": "Be2PN3", "space_group": "Cmc2_1", "property": "dielectric response", "method": {"name": "r²SCAN perturbation theory, at 0 K", "program": "dft", "known_error": "In our tests against measurements, in r²SCAN, electronic permittivities of main-group and closed-shell compounds were typically 4% too high (65 crystals), and static ones under 20 were 4% off (85, mostly measured at room temperature)."}, "notes": ["The indices and the reflectance, at normal incidence, hold well below the gap and above the vibrations, and the polarisability is by Clausius and Mossotti's relation. A single permittivity is a mean over directions, and the single index and the reflectance follow from the mean electronic permittivity. The principal indices are listed lowest first, and the birefringence is their spread.", "Tensors have x along a and y in the plane of a and b, and a Born tensor is that of the atom at its site's listed position, with a row for each direction of the field. An element's sites are numbered in the structure's order.", "The listed frequencies are harmonic, at Γ and transverse, with each degenerate set given once. Stability away from Γ wasn't calculated.", "The static permittivity is for a cell that keeps its shape, so it leaves out any part from a piezoelectric strain.", "The remaining notes are on the crystal's structure and ground state.", "The gap in r²SCAN is typically 20 to 30% too narrow, by our tests."], "structure": {"cell": {"a": 8.428, "b": 4.873, "c": 4.564}, "sites": [["Be", "8b", 0.1714, 0.1613, 0], ["P", "4a", 0, 0.3236, 0.484], ["N", "4a", 0, 0.3509, 0.8554], ["N", "8b", 0.16, 0.1733, 0.3794]], "relaxed_in": "r²SCAN", "starting_structure": "a calculated one, made by putting other elements into a structure from the Materials Project or the Crystallography Open Database and relaxing it with the learned potential PET-OMat"}, "values": {"static_permittivity": 8.67, "electronic_permittivity": 4.35, "ionic_permittivity": 4.33, "refractive_index": 2.08, "principal_refractive_indices": [2.064, 2.076, 2.114], "birefringence": 0.05, "reflectance_below_the_gap": 0.124, "electronic_polarisability_Å3_per_formula_unit": 5.9, "static_permittivity_tensor": [[8.32, 0, 0], [0, 8.27, 0], [0, 0, 9.43]], "electronic_permittivity_tensor": [[4.31, 0, 0], [0, 4.26, 0], [0, 0, 4.47]], "born_charges_e": [{"site": "Be", "mean": 1.79, "tensor": [[1.78, 0.22, -0.13], [-0.13, 1.77, 0.1], [0.09, -0.07, 1.81]]}, {"site": "P", "mean": 3.58, "tensor": [[3.53, 0, 0], [0, 3.48, 0.28], [0, -0.24, 3.73]]}, {"site": "N1", "mean": -2.44, "tensor": [[-1.91, 0, 0], [0, -2.5, -0.38], [0, -0.36, -2.89]]}, {"site": "N2", "mean": -2.36, "tensor": [[-2.59, 0.19, 0.15], [0.34, -2.26, -0.13], [0.09, -0.02, -2.23]]}], "infrared_active_frequencies_cm-1": [343, 485, 503, 505, 544, 544, 606, 610, 620, 656, 677, 684, 686, 710, 726, 745, 766, 771, 801, 829, 899, 918, 975, 1017, 1025], "permittivity_that_each_adds": [0.0, 0.0, 0.0, 0.08, 0.01, 0.05, 0.34, 0.29, 0.19, 0.01, 0.02, 0.36, 0.01, 0.06, 1.11, 0.01, 0.25, 0.72, 0.01, 0.01, 0.13, 0.19, 0.08, 0.04, 0.35], "other_optical_frequencies_cm-1": [332, 490, 543, 551, 646, 707, 763, 1019], "highest_polar_longitudinal_frequency_cm-1": 1199}, "ground_state": {"method": "r²SCAN", "program": "dft", "energy_above_hull_meV_per_atom": 0, "magnetic_order": "none"}, "notes_on_the_results": {"notes": ["Of the 4.33 that the ions add to the mean permittivity, 1.11 comes from the vibration at 726 cm⁻¹ (kinetic energy 47% N and 46% Be), 0.72 from that at 771 cm⁻¹ (51% Be and 43% N) and 0.36 from that at 684 cm⁻¹ (61% N, 21% P and 18% Be). The lowest vibration that adds 0.1 or more is at 606 cm⁻¹ (78% Be, 11% N and 11% P), and adds 0.34. The polar vibrations' mean frequency, weighted by what each adds and taken over inverse squares, is 729 cm⁻¹.", "The lowest optical vibration's kinetic energy is 44% N, 40% P and 16% Be, and the highest one's 70% N and 30% P."]}, "run_times": {"this_property": ["r²SCAN DFPT Γ-point phonons, permittivity and Born charges with their ground state (12 atoms, 90 k-points, 6×6×6 k-mesh for the field's response in a reduced basis): 70 s on 16 vCPUs (AMD EPYC)."]}}